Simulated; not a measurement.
{"formula": "Zn2InTaN4", "space_group": "Pmn2_1", "property": "Seebeck coefficient against doping and temperature", "of": {"carriers": "holes"}, "method": {"name": "Boltzmann equation at a constant relaxation time, on HSE06's bands with spin–orbit coupling, as our own script fitted them to its levels and r²SCAN's", "program": "The DFT code and BoltzTraP2 26.3.1", "known_error": "In our only tests with gaps over 1 eV in r²SCAN, on three oxides and TiCoSb, whose gaps reach 2.2 eV, it fell short of all 14 measured coefficients, typically by a third."}, "notes": ["BoltzTraP2 interpolated the bands from 117 k-points that symmetry leaves distinct, and misses further points near the edges by about 1 meV.", "Each mass is that of one parabolic band with as many holes and the same conductivity or Seebeck coefficient.", "The values without an axis are for grains of all orientations side by side.", "While one sign of carrier conducts, the coefficient depends on how the relaxation time changes with energy, and not on its length. The second set of values has scattering in proportion to the density of states, which in doped crystals missed measurements by more, nearly always falling short, and sometimes had the wrong sign.", "Doping only moves the Fermi level in the static crystal's bands, which is crude at 10²¹ per cm³. Phonon drag and polarons are left out, and whether the crystal can be so doped or so heated isn't calculated.", "The remaining notes are on the crystal's structure and ground state.", "The gap in r²SCAN is typically 20 to 30% too narrow, by our tests."], "caution": "Some of these results are doubtful; see the notes after them.", "structure": {"cell": {"a": 6.777, "b": 5.769, "c": 5.419}, "sites": [["Zn", "4b", 0.249, 0.1678, 0], ["In", "2a", 0, 0.3282, 0.4992], ["Ta", "2a", 0, 0.6768, 0.0015], ["N", "2a", 0, 0.3522, 0.8986], ["N", "2a", 0, 0.6815, 0.3596], ["N", "4b", 0.2342, 0.8355, 0.8777]], "relaxed_in": "r²SCAN", "starting_structure": "a calculated one from the Alexandria database"}, "values": {"net_doping_per_cm3": [1e+18, 1e+19, 1e+20, 1e+21], "seebeck_coefficient_microvolt_per_K": {"300 K": [521, 325, 148, 77], "600 K": [645, 448, 260, 122], "900 K": [728, 530, 336, 167]}, "seebeck_coefficient_with_scattering_by_density_of_states_microvolt_per_K": {"300 K": [460, 265, 90, -10], "600 K": [554, 357, 166, 15], "900 K": [626, 428, 232, 59]}, "seebeck_coefficient_by_axis_microvolt_per_K": {"a": {"300 K": [513, 317, 141, 107], "600 K": [655, 458, 274, 144], "900 K": [742, 544, 350, 178]}, "b": {"300 K": [527, 331, 153, 51], "600 K": [634, 437, 246, 92], "900 K": [704, 506, 311, 135]}, "c": {"300 K": [524, 328, 150, 66], "600 K": [645, 448, 260, 124], "900 K": [737, 539, 346, 183]}}, "conductivity_over_relaxation_time_1e18_per_ohm_m_s": {"300 K": [0.021, 0.21, 1.9, 13], "600 K": [0.016, 0.16, 1.5, 11], "900 K": [0.011, 0.11, 1.0, 8.2]}, "conductivity_over_relaxation_time_by_axis_1e18_per_ohm_m_s": {"a": {"300 K": [0.023, 0.23, 2.0, 15], "600 K": [0.017, 0.17, 1.6, 13], "900 K": [0.013, 0.13, 1.2, 10]}, "b": {"300 K": [0.022, 0.22, 2.1, 14], "600 K": [0.017, 0.17, 1.6, 10], "900 K": [0.01, 0.1, 1.0, 7.2]}, "c": {"300 K": [0.018, 0.18, 1.7, 11], "600 K": [0.013, 0.13, 1.3, 8.9], "900 K": [0.0093, 0.093, 0.9, 7.2]}}, "fermi_level_below_the_valence_band_top_eV": {"300 K": [-0.09, -0.03, 0.05, 0.19], "600 K": [-0.25, -0.13, -0.01, 0.16], "900 K": [-0.46, -0.28, -0.1, 0.11]}, "conductivity_mass_in_electron_masses": {"300 K": [1.3, 1.4, 1.5, 2.1], "600 K": [1.8, 1.8, 1.9, 2.6], "900 K": [2.6, 2.6, 2.7, 3.4]}, "seebeck_mass_in_electron_masses": {"300 K": [1.2, 1.2, 1.3, 2.7], "600 K": [1.6, 1.6, 1.7, 2.3], "900 K": [2.1, 2.1, 2.1, 2.4]}, "highest_power_factor_over_relaxation_time_1e10_W_per_m_K2_s": {"300 K": 7.8, "600 K": 16, "900 K": 23}, "doping_at_that_power_factor_per_cm3": {"300 K": 1e+21, "600 K": 9e+20, "900 K": 1e+21}, "seebeck_coefficient_at_that_power_factor_microvolt_per_K": {"300 K": 77, "600 K": 130, "900 K": 167}, "with_a_coefficient_of_at_least_100_microvolt_per_K": {"highest_power_factor_over_relaxation_time_1e10_W_per_m_K2_s": {"300 K": 4.4}, "doping_at_that_power_factor_per_cm3": {"300 K": 3e+20}, "seebeck_coefficient_at_that_power_factor_microvolt_per_K": {"300 K": 100}}, "gap_of_these_bands_eV": 2.95}, "ground_state": {"method": "r²SCAN", "program": "dft", "energy_above_hull_meV_per_atom": 0, "magnetic_order": "none"}, "notes_on_the_results": {"notes": ["The bands are r²SCAN's, corrected by a fit to HSE06's own levels at 38 k-points. Near the edges the fit misses a point that is left out of it by about 5 meV, on average.", "The bands have a gap of 2.95 eV, against a gap of 2.14 eV in r²SCAN with spin–orbit coupling.", "Within 0.3 eV of their top, the valence bands have maxima at the zone-boundary point k = (0, 0.5, 0) (one valley) and at a point near k = (0, 0, 0.32) (2 valleys, 0.18 eV lower). Here k is in the reciprocal axes of the conventional cell. Valleys with a barrier of under 15 meV between them count as one.", "The highest power factor is sought among the dopings of 10¹⁷ to 10²¹ per cm³ that give the coefficient the carriers' own sign, and leave the Fermi level within 0.5 eV of the gap. At 300 and 900 K it is still rising at one of those limits. At 300 K its coefficient is under 100 μV/K in size, so the carriers' own conduction of heat would leave a poor thermoelectric."]}, "run_times": {"this_property": ["r²SCAN+SOC single point with band energies, 4 runs (16 atoms, 48 k-points): from 15 s (bands at 8 k-points) to 33 s (bands at 83 k-points) on 16 vCPUs (AMD EPYC), summing to 98 s.", "Gaussian-process model of a hybrid's correction to the bands, 3 runs: 1 to 2 s each on 4 vCPUs (AMD EPYC), summing to 4 s.", "HSE06+SOC single point with band energies, 3 runs (16 atoms, 3×3×3 k-mesh, light settings): from 2.3 min (bands at 9 k-points) to 4.1 min (bands at 12 k-points) on 16 vCPUs, summing to 9.3 min.", "BoltzTraP2, band interpolation and Boltzmann transport (16 atoms, 18 bands, 117 irreducible k-points): 7 s on 4 vCPUs (AMD EPYC).", "BoltzTraP2, band interpolation and search for valleys (16 atoms, 18 bands, 117 irreducible k-points): 3 s on 4 vCPUs (AMD EPYC).", "Together these used 2.9 vCPU-hours."]}}